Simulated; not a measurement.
{"formula": "BaRuO5", "space_group": "R-3c", "property": "dielectric response", "method": {"name": "r²SCAN perturbation theory, at 0 K", "program": "dft", "known_error": "In our tests against measurements, in r²SCAN, electronic permittivities under 5, in transition metals' compounds, were typically 10% off (4 crystals), and static ones under 20 were 4% off (85, mostly measured at room temperature)."}, "notes": ["In our tests on crystals that have gaps under 1.5 eV and no Pb or Bi, the electronic permittivity was up to 40% off.", "The indices and the reflectance, at normal incidence, hold well below the gap and above the vibrations, and the polarisability is by Clausius and Mossotti's relation. A single permittivity is a mean over directions, and the single index and the reflectance follow from the mean electronic permittivity. The principal indices are listed lowest first, and the birefringence is their spread.", "Tensors have x along a and y in the plane of a and b, and a Born tensor is that of the atom at its site's listed position, with a row for each direction of the field. An element's sites are numbered in the structure's order.", "The listed frequencies are harmonic, at Γ and transverse, with each degenerate set given once. Stability away from Γ wasn't calculated.", "The remaining notes are on the crystal's structure and ground state.", "The gap in r²SCAN is typically 20 to 30% too narrow, by our tests."], "caution": "Some of these results are doubtful; see the notes after them.", "structure": {"cell": {"a": 9.617, "c": 26.03}, "sites": [["Ba", "6b", 0, 0, 0], ["Ba", "12c", 0, 0, 0.1633], ["Ru", "18e", 0.355, 0, 0.25], ["O", "18e", 0.1723, 0, 0.25], ["O", "36f", 0.0036, 0.4444, 0.3092], ["O", "36f", 0.0843, 0.2016, 0.9173]], "relaxed_in": "r²SCAN", "starting_structure": "a calculated one from the Materials Project"}, "values": {"static_permittivity": 10.4, "electronic_permittivity": 4.34, "ionic_permittivity": 6.02, "refractive_index": 2.08, "principal_refractive_indices": [1.949, 2.148, 2.148], "birefringence": 0.199, "reflectance_below_the_gap": 0.123, "electronic_polarisability_Å3_per_formula_unit": 14.6, "static_permittivity_tensor": [[11.8, 0, 0], [0, 11.8, 0], [0, 0, 7.49]], "electronic_permittivity_tensor": [[4.61, 0, 0], [0, 4.61, 0], [0, 0, 3.8]], "born_charges_e": [{"site": "Ba1", "mean": 2.99, "tensor": [[2.91, -0.45, 0], [0.45, 2.91, 0], [0, 0, 3.15]]}, {"site": "Ba2", "mean": 2.97, "tensor": [[2.92, -0.22, 0], [0.22, 2.92, 0], [0, 0, 3.06]]}, {"site": "Ru", "mean": 5.0, "tensor": [[4.94, 0, 0], [0, 5.77, 0.06], [0, 0.51, 4.29]]}, {"site": "O1", "mean": -1.77, "tensor": [[-3.62, 0, 0], [0, -0.78, -0.05], [0, -0.06, -0.9]]}, {"site": "O2", "mean": -1.34, "tensor": [[-1.02, -0.1, 0.39], [-0.1, -1.04, -0.81], [0.49, -0.8, -1.98]]}, {"site": "O3", "mean": -1.76, "tensor": [[-2.17, 1.16, 0], [1.01, -1.85, -0.02], [-0.16, 0.12, -1.26]]}], "infrared_active_frequencies_cm-1": [50, 69, 71, 76, 93, 103, 107, 110, 122, 124, 139, 150, 151, 161, 185, 209, 255, 350, 354, 358, 434, 435, 451, 460, 488, 659, 721, 749, 782, 786, 800, 832], "permittivity_that_each_adds": [0.01, 0.01, 0.01, 0.05, 0.22, 2.05, 0.01, 0.59, 0.27, 0.15, 0.48, 0.31, 0.15, 0.02, 0.02, 0.01, 0.17, 0.18, 0.28, 0.01, 0.14, 0.0, 0.07, 0.0, 0.0, 0.0, 0.51, 0.05, 0.12, 0.11, 0.02, 0.0], "other_optical_frequencies_cm-1": [44, 59, 59, 69, 72, 89, 95, 96, 104, 107, 108, 114, 127, 133, 134, 143, 151, 163, 181, 187, 194, 202, 215, 228, 240, 354, 355, 357, 362, 389, 436, 438, 451, 468, 488, 494, 504, 660, 675, 677, 724, 773, 774, 789, 806, 828, 829, 833, 837, 838], "highest_polar_longitudinal_frequency_cm-1": 833}, "ground_state": {"method": "r²SCAN", "program": "dft", "energy_above_hull_meV_per_atom": 126, "magnetic_order": "none"}, "notes_on_the_results": {"notes": ["The least direct gap is only 1.29 eV in r²SCAN, whose gaps are usually too narrow, so the electronic permittivity and the figures that grow with it may be too large. In our tests r²SCAN's ε∞ was 7% above measurement in GaAs, but 29% in Cu₂O, whose band edge has d states.", "Of the 6.02 that the ions add to the mean permittivity, 2.05 comes from the vibration at 103 cm⁻¹ (kinetic energy 49% Ba, 30% O and 21% Ru), 0.59 from that at 110 cm⁻¹ (40% O, 34% Ru and 26% Ba) and 0.51 from that at 721 cm⁻¹ (82% O and 18% Ru). The lowest vibration that adds 0.1 or more is at 93 cm⁻¹ (43% Ru, 38% O and 19% Ba), and adds 0.22. The polar vibrations' mean frequency, weighted by what each adds and taken over inverse squares, is 130 cm⁻¹.", "The lowest optical vibration's kinetic energy is 59% Ba, 24% Ru and 17% O, and the highest one's 95% O.", "The structure's symmetry forbids piezoelectricity."]}, "run_times": {"this_property": ["r²SCAN DFPT Γ-point phonons, permittivity and Born charges with their ground state (42 atoms, 50 k-points, further k-points of its own for the field's response): 4.5 min on 16 vCPUs (AMD EPYC)."]}}